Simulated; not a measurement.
{"formula": "SrPd5H8", "space_group": "P1", "property": "band gap", "method": {"name": "HSE06, without phonons or spin–orbit coupling", "program": "dft", "known_error": "In our tests HSE06 closed several narrow gaps, of up to 0.3 eV, and an optical one of 0.75 eV. A zero can also be false where the real crystal has a lower symmetry."}, "values": {"band_gap_eV": 0.0}, "structure": {"cell": {"a": 4.988, "b": 5.292, "c": 6.235, "alpha": 98.44, "beta": 100.45, "gamma": 95.64}, "sites": [["Sr", "1a", 0, 0, 0], ["Pd", "1a", 0.0202, 0.5667, 0.2672], ["Pd", "1a", 0.1055, 0.4922, 0.6992], ["Pd", "1a", 0.3436, 0.9711, 0.5776], ["Pd", "1a", 0.5487, 0.4587, 0.4445], ["Pd", "1a", 0.6316, 0.4001, 0.8898], ["H", "1a", -0.0036, 0.5144, 0.9795], ["H", "1a", 0.303, 0.1749, 0.3862], ["H", "1a", 0.3021, 0.2221, 0.7855], ["H", "1a", 0.3626, 0.7322, 0.3452], ["H", "1a", 0.3805, 0.7695, 0.7745], ["H", "1a", 0.6736, 0.4056, 0.1784], ["H", "1a", 0.7729, 0.2976, 0.6171], ["H", "1a", 0.8759, 0.66, 0.5284]], "relaxed_in": "r²SCAN", "starting_structure": "a calculated one from the Alexandria database"}, "ground_state": {"method": "r²SCAN", "program": "dft", "energy_above_hull_meV_per_atom": 55, "band_gap_eV": 0.0, "magnetic_order": "none"}, "run_times": {"this_property": ["HSE06 single point with band energies (14 atoms, 112 k-points, bands at 10 k-points): 59 s on 16 vCPUs (Intel Xeon).", "HSE06 single point (14 atoms, 112 k-points): 50 s on 16 vCPUs (Intel Xeon).", "Together these used 29 vCPU-minutes."]}}